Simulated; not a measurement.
{"formula": "Sr8InGa2", "space_group": "Imm2", "property": "relaxed structure and formation energy", "method": {"name": "r²SCAN", "program": "dft", "known_error": "On alloys and other crystals with few anions or none in our tests, it missed measured formation enthalpies by 0.05 eV per atom and volumes by 1.5% on average. Its competing phases and elements may have used any of our builds. Put on one zero, their energies agreed within 0.13 meV per atom in nine of ten, but about one magnetic run in fifty ended in another state."}, "notes": ["A learned potential took the relaxation's first steps, and DFT finished it. No distortion of lower symmetry was looked for, except any that an order of spins or orbitals brings, so the crystal may be unstable against one.", "The hull is built from a list of measured and predicted phases of these elements, in the same method. Most of those were relaxed by a learned potential and then loosely by DFT, which in a few left the potential's cell as it was.", "The states at the Fermi level are averaged over about 0.1 eV.", "A label such as Sr1 counts that element's sites, in the structure's order.", "The formation energy is relative to fcc Sr (ferromagnetic in r²SCAN, unlike the real metal; the moments lower that metal by about 8 meV per Sr atom), tetragonal In and α-Ga.", "Our list of phases has no other structure of this formula, so none was compared."], "caution": "Some of these results are doubtful; see the notes after them.", "values": {"formation_energy_eV_per_atom": -0.292, "energy_above_hull_meV_per_atom": 20, "cohesive_energy_eV_per_atom": 2.33, "band_gap_eV": 0.0, "states_at_fermi_level_per_eV_per_atom": 0.34, "unenhanced_sommerfeld_coefficient_mJ_per_K2_per_mol_of_atoms": 0.81, "density_g_per_cm3": 3.67, "volume_Å3_per_atom": 39.25, "magnetic_order": "ferromagnetic", "kind_of_order_is_decided_in_this_method": false, "net_moment_μB_per_formula_unit": 0.99, "dimensions_of_bonding": 3, "is_polar": true, "nearest_neighbours_Å": {"Sr–Ga": 3.28, "Sr–In": 3.31}, "neighbours": {"Sr1": "1 In at 3.31 Å and 10 Sr at 3.74 to 4.15 Å", "Sr2": "2 Ga at 3.33 Å, 2 In at 3.65 Å and 8 Sr (2 at 3.74, 2 at 3.88 and 4 at 4.15 Å) [distorted cuboctahedron]", "Sr3": "1 In at 3.41 Å, 3 Ga (2 at 3.51 and 1 at 4.02 Å) and 9 Sr at 3.80 to 4.41 Å", "Sr4": "3 Ga (1 at 3.38 and 2 at 3.47 Å) and 8 Sr at 3.80 to 4.41 Å", "Sr5": "1 Ga at 3.28 Å, 2 In at 3.64 Å and 9 Sr at 3.84 to 4.33 Å", "In": "9 Sr at 3.31 to 3.65 Å", "Ga": "8 Sr (7 at 3.28 to 3.51 and 1 at 4.02 Å)"}, "lowest_mixture_of_other_formulas": [{"formula": "Sr8Ga7", "space_group": "P2_13", "share_of_atoms": 0.39, "formation_energy_eV_per_atom": -0.481, "structure_is_from": "the Materials Project"}, {"formula": "Sr28In11", "space_group": "Imm2", "share_of_atoms": 0.322, "formation_energy_eV_per_atom": -0.388, "structure_is_from": "the Materials Project"}, {"formula": "Sr", "share_of_atoms": 0.288}], "energy_above_that_mixture_meV_per_atom": 20}, "structure": {"cell": {"a": 5.759, "b": 18.882, "c": 7.941}, "sites": [["Sr", "2a", 0, 0, 0], ["Sr", "2b", 0, 0.5, 0.1985], ["Sr", "4d", 0, 0.1561, 0.6319], ["Sr", "4d", 0, 0.2119, 0.0921], ["Sr", "4d", 0, 0.3983, 0.7741], ["In", "2a", 0, 0, 0.4168], ["Ga", "4d", 0, 0.342, 0.3838]], "relaxed_in": "r²SCAN", "before_relaxation": {"source": "a calculated one from the Alexandria database", "space_group": "Imm2", "cell": {"a": 5.826, "b": 18.636, "c": 8.018}, "sites": [["Sr", "2a", 0, 0, 0], ["Sr", "2b", 0, 0.5, 0.197], ["Sr", "4d", 0, 0.1576, 0.6295], ["Sr", "4d", 0, 0.2106, 0.0925], ["Sr", "4d", 0, 0.396, 0.7773], ["In", "2a", 0, 0, 0.4146], ["Ga", "4d", 0, 0.3387, 0.3863]]}}, "notes_on_the_results": {"notes": ["A rougher run with slight opposed spins ended close enough in energy to parallel spins that those may not be the lowest, so the kind of order isn't decided.", "DFT often gives a metal weak moments that the real one lacks, so this one's may not be real."]}, "run_times": {"relaxation_and_ground_state": ["The learned potential PET-MAD, first guess at the structure, which DFT may not use (11 atoms): 14 s on 4 vCPUs (Intel Xeon).", "r²SCAN single point, 4 runs (11 atoms): from 14 s (72 k-points, light settings) to 40 s (72 k-points, spin-polarised, light settings) on 4 vCPUs (AMD EPYC), summing to 1.9 min.", "r²SCAN single point, 5 runs (spin-polarised, light settings): from 25 s (11 atoms, 72 k-points) to 65 s (22 atoms, 36 k-points) on 16 vCPUs, summing to 2.9 min.", "r²SCAN relaxation, 5 runs (11 atoms): from 14 s (240 k-points, 2 steps) to 2.6 min (240 k-points, spin-polarised, 2 steps) on 16 vCPUs, summing to 4.4 min.", "r²SCAN single point with band energies, 2 runs (11 atoms, 240 k-points, spin-polarised): 40 s (bands at 8 k-points) and 60 s (bands at 108 k-points) on 16 vCPUs (AMD EPYC).", "Together these used 2.5 vCPU-hours."]}}